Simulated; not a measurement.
{"formula": "Au8Ga2Si", "space_group": "C2/m", "property": "plasma frequency and Fermi velocity", "method": {"name": "r²SCAN", "program": "The DFT code and BoltzTraP2 26.3.1", "known_error": "In our tests on 28 metals, its plasma frequencies missed the measured ones by 13% in the median and were mostly too high, most of all in the magnets Fe and FeSn, at 1.7 and 2.6 times the measured."}, "notes": ["BoltzTraP2 interpolated the bands from 2119 irreducible k-points. The sums over the Fermi surface are at 300 K, without spin–orbit coupling. The plasma frequency is Drude's, unscreened. All electrons are taken to have one mean free path λ, which isn't calculated. Correlations that make electrons heavier are left out."], "caution": "The crystal's structure or ground state is in some doubt; see the notes after the results.", "structure": {"cell": {"a": 16.565, "b": 3.583, "c": 6.825, "beta": 101.91}, "sites": [["Au", "4i", 0.0914, 0, 0.5616], ["Au", "4i", 0.1512, 0, 0.9771], ["Au", "4i", 0.2797, 0, 0.3124], ["Au", "4i", 0.4926, 0, 0.7411], ["Ga", "4i", 0.3358, 0, 0.7194], ["Si", "2a", 0, 0, 0]], "relaxed_in": "r²SCAN", "starting_structure": "a calculated one from the Alexandria database"}, "values": {"plasma_frequency_eV": 5.31, "rms_fermi_velocity_1e5_m_per_s": 8.35, "resistivity_times_mean_free_path_1e-16_ohm_m2": 15.7, "lowest_plasma_frequency_eV": 5.09, "highest_plasma_frequency_eV": 5.55, "resistivity_times_mean_free_path_along_best_axis_1e-16_ohm_m2": 14.5, "resistivity_times_mean_free_path_along_worst_axis_1e-16_ohm_m2": 18.4}, "ground_state": {"method": "r²SCAN", "program": "dft", "energy_above_hull_meV_per_atom": 61, "magnetic_order": "none"}, "notes_on_the_results": {"notes": ["The plasma frequency is 5.55 eV along b, 5.28 at 25° from the normal to the ab plane and 5.09 at 4° from [10−1], with a root mean square of 5.31. On their own k-mesh, these sums have 0.28 states per eV and atom at the Fermi level.", "The resistivity times λ is 14.5 × 10⁻¹⁶ Ω m² along b, 14.8 at 11° from the normal to the ab plane and 18.4 at 11° from a, with a harmonic mean of 15.7.", "The remaining notes are on the crystal's structure and ground state.", "Started from a learned potential's guess instead, DFT relaxes the crystal into another form, with space group C2/m and 17.99 Å³ per atom, which is 22 meV per atom lower, and which the energy above the hull doesn't count."]}, "run_times": {"this_property": ["r²SCAN single point with band energies, 9 runs (11 atoms, 240 k-points): from 15 s (bands at 296 k-points) to 31 s (bands at 706 k-points) on 16 vCPUs (AMD EPYC), summing to 3.4 min.", "BoltzTraP2, band interpolation and Boltzmann transport, 4 runs (11 atoms): from 8 s (5 bands, 109 irreducible k-points) to 28 s (6 bands, 2,119 irreducible k-points) on 4 vCPUs (AMD EPYC), summing to 56 s.", "Together these used 58 vCPU-minutes."]}}